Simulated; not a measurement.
{"formula": "Ra2TeSe2", "space_group": "I4/mmm", "property": "spin–orbit splittings at the band edges", "method": {"name": "r²SCAN with spin–orbit coupling", "program": "dft", "known_error": "In our tests on 11 semiconductors with no atom heavier than tellurium, r²SCAN's split-off energies were typically 5% under the measured ones (in Carrier and Wei, arXiv:cond-mat/0403409), while its gaps are usually too narrow, and its spin splittings have had only one test against measurement (Sakano et al., arXiv:1205.3005)."}, "notes": ["The bands, and so the gap, were made self-consistent with spin–orbit coupling, with no atom moved.", "The crystal has an inversion, which with time reversal keeps every level twofold, so no band's spins are split.", "Coordinates of k are in the reciprocal axes of the conventional cell.", "The remaining notes are on the crystal's structure and ground state.", "Nearly all the compounds of Ra from which the hull is built are copies of like elements' compounds, so a missing competing phase is likelier than usual.", "The gap in r²SCAN+rVV10 is typically 20 to 30% too narrow, by our tests.", "With spin–orbit coupling a gap in r²SCAN+rVV10 is usually too narrow, so it needn't be nearer the real one than the gap without."], "structure": {"cell": {"a": 4.655, "c": 16.801}, "sites": [["Ra", "4e", 0, 0, 0.3683], ["Te", "2a", 0, 0, 0], ["Se", "4e", 0, 0, 0.1701]], "relaxed_in": "r²SCAN+rVV10", "starting_structure": "a guess, made by putting other elements into another crystal's structure, with its cell estimated from like compounds, by learned potentials and a fit to DFT's volumes"}, "values": {"r²SCAN_gap_without_the_coupling_eV": 1.63, "r²SCAN_gap_with_the_coupling_eV": 1.5, "valence_top_at": "Γ", "conduction_bottom_at": "zone-boundary point k = (0, 0, 1)", "valence_spin_splitting_meV": 0, "valence_spin_splitting_coefficient_α_eV_Å": 0, "conduction_spin_splitting_meV": 0, "conduction_spin_splitting_coefficient_α_eV_Å": 0}, "ground_state": {"method": "r²SCAN+rVV10", "program": "dft", "energy_above_hull_meV_per_atom": 3, "magnetic_order": "none"}, "notes_on_the_results": {"notes": ["Without the coupling, neither edge is a threefold level that lies clear of the other bands, so no split-off energy is given."]}, "run_times": {"this_property": ["r²SCAN single point, 2 runs (5 atoms): 6 s (243 k-points) and 7 s (75 k-points) on 4 vCPUs.", "r²SCAN single point with band energies, 3 runs (5 atoms, 75 k-points): from 4 s (bands at 6 k-points) to 17 s (bands at 56 k-points) on 4 vCPUs, summing to 26 s.", "r²SCAN+SOC single point with band energies (5 atoms, 75 k-points, with a search for the band edges over many further k-points): 45 s on 16 vCPUs (Intel Xeon).", "Together these used 15 vCPU-minutes."]}}